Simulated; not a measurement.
{"formula": "Ta2PTe2", "space_group": "R-3m", "property": "one free layer's structure and bands, and the energy to peel it off the crystal", "method": {"name": "r²SCAN+rVV10", "program": "dft", "known_error": "In our tests its exfoliation energies lay within the wide scatter of measurements for three crystals and 35% under the one measurement for a fourth, and of gapless layers only graphene has been compared, whose work function it put 0.3 eV too low."}, "notes": ["The layer's values leave out spin–orbit coupling.", "The shortest contact between the crystal's layers is Te–Te.", "The layer was relaxed with about 14 Å of vacuum between its images, keeping its symmetry, and wasn't tested for distortions or unstable vibrations. Its cell is converged to about 0.3% by its stress, with any steps made between relaxations in fixed cells.", "The space group and the ground state are the bulk crystal's, as are the sizes of the errors in the later notes, though their warnings about the method hold for the layer too."], "caution": "Some of these results are doubtful; see the notes after them.", "structure": {"free_layer": {"layer_group_in_its_standard_setting": "p-3m1", "cell": {"a": 3.689, "b": 3.689, "gamma": 120.0}, "columns": ["element", "x", "y", "height_Å"], "atoms": [["Ta", 0.6667, 0.3333, -1.223], ["Ta", 0.3333, 0.6667, 1.223], ["P", 0.0, 0.0, 0.0], ["Te", 0.3333, 0.6667, -3.129], ["Te", 0.6667, 0.3333, 3.129]], "relaxed_in": "r²SCAN+rVV10"}, "bulk_crystal": {"cell": {"a": 3.689, "c": 29.401}, "sites": [["Ta", "6c", 0, 0, 0.375], ["P", "3a", 0, 0, 0], ["Te", "6c", 0, 0, 0.2269]], "relaxed_in": "r²SCAN+rVV10", "starting_structure": "a calculated one from the Alexandria database"}}, "values": {"exfoliation_energy_meV_per_Å2": 21.4, "exfoliation_energy_meV_per_atom": 50, "exfoliation_energy_from_a_better_stacking_meV_per_Å2": 24.6, "layer_band_gap_eV": 0.0, "layer_states_at_fermi_level_per_eV_per_atom": 0.36, "layer_work_function_eV": 4.44, "layer_magnetic_order": "none", "layer_thickness_between_outermost_nuclei_Å": 6.26, "layer_strain_when_freed_percent": 0.0, "layer_spacing_in_the_crystal_Å": 9.8, "shortest_contact_between_layers_Å": 4.13}, "ground_state": {"method": "r²SCAN+rVV10", "program": "dft", "energy_above_hull_meV_per_atom": 87, "magnetic_order": "none"}, "notes_on_the_results": {"notes": ["By an estimate from runs of rigid layers, the crystal would gain 3.2 meV/Å² by sliding its layers to another stacking."]}, "run_times": {"this_property": ["r²SCAN+rVV10 single point, 8 runs (5 atoms): from 5 s (225 k-points, cell with vacuum) to 26 s (1,575 k-points) on 4 vCPUs (AMD EPYC), summing to 97 s.", "r²SCAN+rVV10 single point (5 atoms, 1,575 k-points): 30 s on 16 vCPUs (Intel Xeon).", "r²SCAN+rVV10 relaxation in a fixed cell, 2 runs (5 atoms, 225 k-points, cell with vacuum): 6 s (3 steps) and 7 s (4 steps) on 16 vCPUs (AMD EPYC).", "r²SCAN+rVV10 single point with band energies (5 atoms, 225 k-points, bands at 115 k-points, cell with vacuum): 8 s on 16 vCPUs (AMD EPYC).", "Together these used 20 vCPU-minutes."]}}